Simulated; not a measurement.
{"material": "amorphous Hf₆₁La₃₉ oxynitride with 39% N", "nominal_atomic_percent": {"Hf": 24.3, "La": 15.54, "N": 23.46, "O": 36.7}, "how_its_cells_were_made": "The learned potential PET-MAD-S 1.6 cooled 6 melts of about 100 atoms (starting temperature 4400 to 4500 K) at 98 to 99 K/ps, with its pressure corrected to DFT's, to 45% of their starting temperature, and then to 300 K in a few ps. VASP, in r²SCAN+rVV10 without spin, then relaxed each glass's atoms and volume at 0 K. Springs kept the hot anions from pairing. So fast a quench leaves more disorder than a real glass has, and the composition may really crystallise or unmix.", "cell": "Number 3 of 6. One cell's values scatter about the glass's.", "atoms_in_the_cell": {"Hf": 25, "La": 16, "N": 24, "O": 38}, "structure": {"method": "A learned potential's quench, last relaxed in r²SCAN+rVV10 by our DFT code.", "cubic_cell_side_angstrom": 11.646, "positions_angstrom": {"Hf": [[10.76, 7.55, 8.52], [8.69, 0.34, 7.44], [5.72, 5.25, 5.94], [7.79, 5.92, 8.69], [5.29, 2.6, 2.92], [1.66, 0.75, 10.75], [5.0, 8.07, 7.89], [3.99, 5.64, 9.43], [1.32, 4.13, 9.07], [8.44, 6.82, 5.35], [6.36, 3.75, 0.06], [1.95, 1.02, 3.09], [4.23, 11.53, 9.17], [8.68, 6.03, 0.2], [10.51, 0.34, 1.47], [4.85, 8.09, 4.28], [3.52, 6.52, 1.07], [7.41, 2.85, 5.24], [11.09, 10.73, 9.52], [6.3, 5.63, 2.65], [2.07, 9.22, 2.55], [10.66, 1.2, 4.48], [9.5, 8.9, 11.39], [4.25, 0.0, 1.06], [8.19, 9.08, 8.31]], "La": [[3.04, 3.38, 0.34], [2.39, 8.92, 10.25], [2.75, 4.63, 3.88], [7.95, 9.54, 2.87], [5.64, 2.62, 8.4], [10.92, 9.79, 5.54], [1.86, 1.15, 7.15], [11.46, 6.92, 3.59], [10.36, 4.34, 6.48], [9.92, 2.83, 10.12], [5.65, 11.34, 5.7], [9.87, 3.77, 2.32], [2.05, 6.66, 6.62], [0.33, 6.31, 11.55], [7.52, 0.4, 11.31], [6.13, 8.61, 11.27]], "N": [[11.59, 1.72, 2.67], [6.58, 6.92, 4.5], [3.29, 10.99, 11.07], [8.27, 9.88, 10.23], [7.51, 10.38, 6.99], [8.9, 7.21, 7.35], [4.76, 4.7, 1.6], [11.52, 11.51, 11.41], [3.23, 7.38, 8.47], [3.1, 10.97, 2.68], [3.33, 2.42, 3.44], [8.06, 7.9, 0.93], [7.7, 4.65, 1.52], [1.26, 11.26, 8.91], [6.13, 4.16, 3.99], [9.43, 2.82, 4.66], [5.69, 5.86, 7.95], [11.48, 8.71, 10.17], [4.07, 0.46, 7.23], [7.43, 1.73, 6.92], [2.09, 8.03, 0.88], [5.41, 1.9, 0.94], [9.39, 7.03, 10.09], [2.29, 5.24, 10.63]], "O": [[9.76, 5.66, 4.45], [0.83, 2.72, 10.51], [4.62, 8.87, 6.14], [6.74, 7.9, 9.04], [9.4, 8.37, 4.43], [7.13, 5.49, 10.63], [5.87, 9.73, 3.86], [6.0, 0.54, 9.55], [10.34, 0.31, 6.33], [4.86, 3.98, 10.35], [7.49, 2.68, 10.49], [1.9, 5.34, 1.85], [10.44, 6.4, 1.67], [0.29, 9.3, 3.33], [9.18, 10.47, 1.11], [7.8, 4.88, 6.15], [9.34, 1.76, 0.82], [10.22, 4.57, 11.6], [9.56, 0.6, 9.24], [6.43, 1.42, 4.08], [2.92, 4.51, 7.99], [4.02, 6.13, 5.27], [3.14, 1.72, 9.57], [2.75, 7.96, 3.91], [5.36, 3.36, 6.29], [4.42, 7.01, 11.0], [9.06, 4.37, 8.53], [10.18, 9.62, 7.95], [9.77, 11.36, 3.55], [1.03, 0.6, 4.94], [4.94, 7.38, 2.23], [0.11, 7.87, 6.59], [0.26, 3.03, 7.7], [4.68, 9.55, 9.2], [0.85, 5.19, 5.08], [5.98, 10.59, 0.9], [0.22, 5.79, 8.6], [2.35, 1.28, 1.0]]}}, "density": {"method": "The volume that VASP's r²SCAN+rVV10 gave after the learned potential's quench.", "known_error": "It was 4% from the measured density (root mean square) in 45 oxide glasses and dense films.", "g_per_cm3": 8.02}, "thermal_conductivity": {"method": "Calculated by the harmonic theory of Allen and Feldman, in r²SCAN+rVV10 without spin, by our plane-wave PAW DFT code. That relaxed the cell's atoms again at its volume, to 0.003 eV/Å, and found its force constants by perturbation theory, at 500 eV and Γ. They were interpolated to 4×4×4 wavevectors, with the long-ranged forces of the Born charges. A mode's diffusivity sums its couplings to the others by the heat flux, and we gave that sum's delta function a Gaussian's standard deviation of 0.9 meV, which is four spacings of the lower half of the modes. The modes have Bose–Einstein statistics, and the structure is frozen at every temperature. Anharmonicity, the long free paths of sound waves, any electrons' heat and a film's interfaces are left out.", "known_error": "It usually reads low, and it failed its check on films. For about 55 bulk oxide glasses at room temperature, it gave a median 0.8 of the measured value, and 0.65 to 1.1 for eight in ten. About a quarter of those were measured as diffusivities, which we multiplied by our own heat capacities. For 19 oxide and nitride films the median was 0.8 too, but that range was 0.5 to 1.6, and it predicted the changes between one laboratory's films no better than assuming none. In–Zn and In–Ga–Zn oxides read 0.45 to 0.75, and no oxide of Hf or Zr could be checked. Other temperatures are nearly unchecked, and the cold values can be much lower still, as Si₃N₄'s was at 100 K.", "at_300_k_w_per_m_k": 0.695, "along_x_y_and_z_at_300_k_w_per_m_k": [0.706, 0.72, 0.659], "by_temperature_w_per_m_k": {"100 K": 0.392, "150 K": 0.508, "200 K": 0.592, "250 K": 0.653, "300 K": 0.695, "400 K": 0.747, "500 K": 0.776, "600 K": 0.793}}, "dielectric_response": {"method": "Perturbation theory in r²SCAN+rVV10 by our DFT code, on a shifted 2×2×2 mesh, with the ions' part from the harmonic modes at Γ. One soft mode can dominate that part in a cell.", "known_error": "These weren't themselves checked against measurements. In 356 oxide cells both constants were a median 2% above those of a method in VASP, whose static constant erred by about 25% against measured oxides. That one was 1.6 to 1.8 times too high for five of nine films with much La or Zr, and only 0.4 to 0.6 of the four highest measured constants, those of Nb₂O₅, SrTa₂O₆, LaLuO₃ and a bismuth borate.", "electronic_dielectric_constant": 5.19, "static_dielectric_constant": 24.4, "mean_born_charges_e": {"Hf": 4.41, "La": 4.22, "N": -3.2, "O": -2.66}}, "run_times": ["r²SCAN+rVV10 relaxation, perturbation theory with a field and Allen–Feldman sums in our DFT code (103 atoms): 1,104 s on 16 vCPUs (AMD EPYC)."]}